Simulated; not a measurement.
{"material": "amorphous SiO₂/largely crystalline HfO₂ with an oxide layer of 75% Ce and 25% Dy", "family": "dipole layers between amorphous silica and largely crystalline hafnia", "design": {"dopant": "Ce", "codopant": "Dy", "share": 25}, "added_cations_1e14_per_cm2": {"Ce": 5.44, "Dy": 1.81}, "method": "Learned potentials made this structure. NEP89 quenched the two films, and PET-MAD relaxed them, and then, with every mass set to 25 u, melted the middle of the stack at 5000 K, held it at 3200 K for 4.5 ps, cooled it to 1400 K in 9 ps and then to 100 K, and relaxed it. r²SCAN in our DFT code at 500 eV (PAW, Γ point, dipole correction) then relaxed it for up to 12 steps, towards 0.12 eV/Å. Atoms tagged 0 stayed where the potentials put them, and those tagged 2 moved as one body. The undoped stacks' and crystalline oxides' values were calculated beforehand in our DFT code, with the same PAW files. A threshold shift is the vacuum step of a blank, which is the same stack with a layer of HfO₂, less this stack's. The learned potential is poor for open 4f shells, so it melted Y in place of Dy, and only the DFT relaxation tells the two apart. There Dy is trivalent, with its 4f electrons held in the core, so their levels are left out of the gap.", "check_against_measurements": "This method missed its check: for six elements, differences between mean shifts were 0.32 V off, where 0.25 was allowed and predicting no change gives 0.44. That supports a large change's direction, and not its size. The other quantities are unchecked. No measured shift was compared for Ce. Measured with Dy alone, in other stacks: about −0.25 V from a 1 nm cap, of which an unknown share reached the interface (Van Elshocht et al., Journal of Vacuum Science and Technology B 27, 209, 2009).", "limits": "There is no silicon channel, gate metal or fixed charge, and the layer was put at the interface by hand. The potentials have no explicit long-range electrostatics. PET-MAD's energies favour large dipoles more than r²SCAN's do, so it probably exaggerates differences between layers. The slab's free faces can set its gap. The melt's height is fixed by an assumed volume for each oxide, which the added thickness mostly repeats.", "note": "This is one small glass. Its step scatters from glass to glass by 0.6 to 1.2 V, depending on the layer, so only the mean of many is a prediction. A state's shares are as our DFT code divides it among the atoms, and another division would give other shares.", "caution": "Some of these results are doubtful; see the notes after them.", "zero_of_the_shifts": "The blank only adds HfO₂ to HfO₂, which should shift nothing, yet its vacuum step lies 0.26 ± 0.05 V from that of the stack with no layer, for an unknown cause. So the zero of these shifts is unsure by about that much, and those from the blank were mostly more negative than the measured ones.", "threshold_shift_of_all_cells_V": {"mean": -0.391, "standard_error": 0.057, "cells": 126, "mean_from_the_stack_with_no_layer": -0.13}, "r2SCAN": {"vacuum_step_hafnia_less_silica_eV": -2.4, "slab_gap_eV": 1.545, "highest_filled_state_shares": {"O": 0.88, "Si": 0.0, "Hf": 0.01, "Ce": 0.1, "Dy": 0.0}, "lowest_empty_state_shares": {"O": 0.03, "Si": 0.0, "Hf": 0.0, "Ce": 0.97, "Dy": 0.0}, "threshold_shift_V": 0.856, "largest_force_left_eV_per_angstrom": 0.105, "dopants": {"Ce": {"effective_coordination_number": 5.3, "oxygen_bond_angstrom": 2.247, "share_of_its_oxygens_on_Si": 0.52, "share_of_its_oxygens_on_Hf": 0.44}, "Dy": {"effective_coordination_number": 6.11, "oxygen_bond_angstrom": 2.3, "share_of_its_oxygens_on_Si": 0.29, "share_of_its_oxygens_on_Hf": 0.64}}, "Si_O_Si_bridges": 41, "oxygens_on_one_Si": 14, "O_O_bonds": 0}, "structure_from_the_learned_potentials": {"cell_angstrom": [10.5, 10.5, 30.0], "elements": "O Si Si Si O O O Si O O O O O O O Si O O Si Si O O Si O O Si O O Si O Si O Si O Si O O O Si O O O O O Si Si O O O Si O O O O Si O O Si O O O O O Si O Si O Si Si Si O O O O O Hf O Hf O O Hf Hf Hf Hf Hf O O O Hf O O O O Hf O Hf O O O O O O O O O O O O O Hf O Hf Hf O Hf Hf O O O O Hf Hf O O O Hf O O Hf O Hf Hf Hf O O O Hf O O O O Hf O O O Ce O O O Ce O Dy Ce O O O O Dy O Ce O Ce O O Ce O O", "tags": "11101010011010101100010010001110100001111110111101101010100001010011101011112111111121212122222122121222122212212221111121112221112222112212212111111111111111111111111", "positions_angstrom": [[0.893, 5.349, 12.756], [6.853, 9.992, 10.548], [4.726, 6.291, 12.57], [6.634, 8.382, 7.748], [6.916, 10.298, 14.267], [3.826, 2.789, 9.063], [7.02, 1.13, 10.378], [9.465, 2.589, 8.515], [0.504, 2.255, 8.052], [9.513, 6.882, 11.394], [4.749, 5.411, 13.916], [0.215, 10.23, 8.009], [8.054, 9.523, 11.512], [9.564, 5.928, 6.328], [5.397, 9.784, 11.202], [0.152, 10.073, 6.374], [2.201, 1.259, 14.362], [3.395, 1.732, 11.8], [8.408, 1.641, 6.079], [4.251, 2.934, 7.523], [5.741, 6.997, 7.75], [4.837, 7.9, 12.956], [5.97, 5.375, 7.67], [7.142, 5.053, 6.607], [4.932, 3.695, 11.131], [5.689, 0.572, 6.341], [8.088, 7.968, 7.204], [10.138, 7.206, 8.638], [8.049, 2.202, 11.086], [3.306, 6.107, 11.838], [3.581, 2.95, 10.691], [8.391, 1.663, 7.713], [1.416, 9.844, 11.172], [6.766, 9.087, 9.19], [2.854, 0.858, 6.386], [1.548, 0.157, 5.714], [4.211, 0.313, 5.671], [1.377, 0.679, 10.212], [0.066, 7.212, 10.188], [3.305, 0.292, 18.787], [2.275, 3.858, 10.947], [10.241, 0.048, 18.641], [10.495, 0.014, 15.291], [4.683, 4.481, 7.224], [1.917, 5.341, 11.496], [1.478, 0.551, 15.629], [5.972, 5.961, 11.54], [9.335, 2.32, 10.086], [3.076, 2.492, 6.461], [3.541, 1.356, 13.402], [1.254, 6.117, 10.253], [6.43, 4.784, 9.106], [0.634, 8.698, 10.389], [9.149, 4.119, 8.119], [6.212, 4.577, 10.714], [2.651, 0.53, 7.997], [8.667, 1.876, 16.98], [9.586, 7.378, 7.105], [9.504, 0.503, 5.68], [8.792, 3.213, 5.68], [6.974, 1.133, 5.49], [4.15, 10.35, 13.477], [6.045, 9.573, 6.835], [4.31, 9.298, 12.253], [5.433, 1.809, 7.377], [8.686, 4.574, 6.625], [0.636, 10.2, 12.522], [1.615, 6.057, 16.059], [3.248, 8.6, 16.856], [1.196, 0.878, 8.63], [8.53, 1.729, 12.54], [10.424, 8.464, 6.208], [8.732, 5.197, 20.439], [4.834, 8.689, 16.721], [1.463, 10.422, 20.526], [8.321, 6.681, 18.988], [10.235, 1.317, 22.695], [3.09, 4.011, 20.376], [6.877, 8.117, 18.857], [5.005, 0.151, 20.611], [6.922, 4.02, 20.384], [10.21, 3.894, 20.472], [10.207, 9.256, 20.306], [6.703, 9.401, 20.345], [6.735, 5.096, 24.083], [10.354, 2.684, 18.874], [4.986, 9.048, 24.448], [4.903, 8.064, 20.72], [4.986, 7.68, 22.977], [10.255, 7.759, 18.774], [3.23, 3.846, 22.498], [6.735, 6.564, 22.689], [10.238, 3.846, 22.5], [10.234, 5.095, 24.086], [3.233, 1.317, 22.692], [8.478, 1.356, 18.984], [4.982, 3.799, 24.448], [1.487, 9.045, 24.449], [8.512, 10.432, 20.515], [10.234, 6.565, 22.693], [8.168, 7.062, 16.892], [1.487, 3.798, 24.46], [1.484, 0.988, 24.51], [8.485, 0.991, 24.509], [2.891, 9.233, 11.489], [8.481, 6.243, 24.507], [6.742, 3.844, 22.5], [4.986, 0.989, 24.502], [6.5, 5.634, 19.389], [4.985, 2.43, 22.976], [6.742, 9.093, 22.494], [1.536, 1.309, 19.001], [1.484, 7.68, 22.975], [1.484, 6.241, 24.507], [8.485, 7.682, 22.975], [1.646, 6.694, 19.175], [1.503, 2.631, 20.846], [2.861, 7.088, 16.348], [1.385, 1.612, 16.877], [3.467, 5.698, 19.351], [10.235, 10.342, 24.08], [3.33, 9.445, 20.376], [8.786, 4.765, 17.773], [7.819, 9.632, 16.517], [3.236, 6.566, 22.693], [6.737, 10.345, 24.079], [10.237, 9.094, 22.493], [8.532, 7.9, 20.802], [4.985, 1.573, 18.979], [1.25, 5.167, 20.401], [1.484, 2.432, 22.984], [8.487, 2.434, 22.982], [3.234, 10.341, 24.079], [8.49, 3.8, 24.459], [8.956, 8.378, 14.334], [5.614, 5.625, 16.663], [3.234, 5.094, 24.084], [6.738, 1.316, 22.69], [2.245, 9.693, 16.241], [4.986, 6.242, 24.51], [8.488, 9.048, 24.45], [7.578, 5.167, 16.107], [3.234, 9.093, 22.492], [7.503, 6.263, 14.394], [1.531, 7.916, 20.812], [9.126, 10.284, 13.213], [2.973, 8.273, 18.521], [9.352, 4.44, 15.143], [6.703, 0.323, 18.726], [10.308, 3.504, 16.706], [1.016, 5.62, 17.556], [9.82, 8.704, 16.478], [9.57, 6.242, 13.458], [6.812, 2.76, 18.901], [3.126, 2.797, 18.844], [0.456, 6.925, 15.342], [5.003, 1.766, 16.966], [5.073, 6.93, 18.411], [8.529, 2.617, 20.817], [6.798, 1.25, 15.969], [6.636, 3.436, 15.537], [6.796, 8.342, 15.218], [4.508, 2.415, 14.125], [4.973, 3.08, 20.73], [4.451, 4.045, 15.499], [2.157, 4.633, 15.542], [7.486, 3.728, 11.226]]}, "structure_after_r2SCAN": {"cell_angstrom": [10.5, 10.5, 30.0], "elements": "O Si Si Si O O O Si O O O O O O O Si O O Si Si O O Si O O Si O O Si O Si O Si O Si O O O Si O O O O O Si Si O O O Si O O O O Si O O Si O O O O O Si O Si O Si Si Si O O O O O Hf O Hf O O Hf Hf Hf Hf Hf O O O Hf O O O O Hf O Hf O O O O O O O O O O O O O Hf O Hf Hf O Hf Hf O O O O Hf Hf O O O Hf O O Hf O Hf Hf Hf O O O Hf O O O O Hf O O O Ce O O O Ce O Dy Ce O O O O Dy O Ce O Ce O O Ce O O", "tags": "11101010011010101100010010001110100001111110111101101010100001010011101011112111111121212122222122121222122212212221111121112221112222112212212111111111111111111111111", "positions_angstrom": [[1.043, 5.39, 12.686], [7.11, 10.03, 10.473], [4.779, 6.266, 12.487], [6.634, 8.382, 7.748], [7.155, 10.402, 13.885], [3.826, 2.789, 9.063], [7.034, 1.188, 10.422], [9.465, 2.589, 8.515], [0.504, 2.255, 8.052], [9.829, 7.131, 11.322], [4.783, 5.333, 13.788], [0.215, 10.23, 8.009], [8.567, 9.728, 11.097], [9.564, 5.928, 6.328], [5.955, 9.593, 11.495], [0.152, 10.073, 6.374], [2.455, 1.43, 14.096], [3.681, 1.629, 11.664], [8.408, 1.641, 6.079], [4.251, 2.934, 7.523], [5.741, 6.997, 7.75], [4.85, 7.836, 12.978], [5.97, 5.375, 7.67], [7.142, 5.053, 6.607], [5.0, 3.747, 11.119], [5.689, 0.572, 6.341], [8.088, 7.968, 7.204], [10.138, 7.206, 8.638], [8.102, 2.243, 11.11], [3.399, 6.116, 11.665], [3.702, 2.928, 10.67], [8.391, 1.663, 7.713], [1.806, 9.72, 10.977], [6.766, 9.087, 9.19], [2.854, 0.858, 6.386], [1.548, 0.157, 5.714], [4.211, 0.313, 5.671], [1.427, 0.633, 10.212], [0.345, 7.198, 10.054], [3.652, 0.571, 18.446], [2.37, 3.741, 11.062], [10.56, 0.287, 18.259], [10.746, 0.226, 14.992], [4.683, 4.481, 7.224], [2.027, 5.28, 11.411], [1.733, 0.721, 15.355], [6.064, 6.01, 11.498], [9.373, 2.315, 10.091], [3.076, 2.492, 6.461], [3.862, 1.342, 13.26], [1.317, 5.904, 10.105], [6.43, 4.784, 9.106], [1.239, 8.527, 10.086], [9.149, 4.119, 8.119], [6.283, 4.608, 10.702], [2.651, 0.53, 7.997], [8.99, 2.151, 16.6], [9.586, 7.378, 7.105], [9.504, 0.503, 5.68], [8.792, 3.213, 5.68], [6.974, 1.133, 5.49], [4.307, 10.288, 13.429], [6.045, 9.573, 6.835], [4.585, 9.262, 12.208], [5.433, 1.809, 7.377], [8.686, 4.574, 6.625], [1.083, 9.8, 12.405], [1.83, 6.214, 15.844], [3.511, 8.774, 16.538], [1.196, 0.878, 8.63], [8.642, 1.806, 12.566], [10.424, 8.464, 6.208], [9.096, 5.455, 20.076], [5.093, 8.829, 16.347], [1.793, 10.68, 20.156], [8.634, 6.941, 18.663], [10.586, 1.579, 22.322], [3.439, 4.267, 19.998], [7.206, 8.398, 18.521], [5.335, 0.415, 20.282], [7.285, 4.274, 20.018], [10.568, 4.157, 20.098], [10.544, 9.514, 19.936], [7.046, 9.678, 19.997], [7.086, 5.358, 23.711], [10.693, 2.942, 18.5], [5.337, 9.31, 24.075], [5.236, 8.322, 20.355], [5.337, 7.942, 22.605], [10.569, 8.015, 18.41], [3.581, 4.108, 22.125], [7.086, 6.826, 22.316], [10.589, 4.108, 22.128], [10.585, 5.357, 23.714], [3.584, 1.579, 22.32], [8.809, 1.607, 18.607], [5.333, 4.061, 24.075], [1.838, 9.307, 24.077], [8.87, 10.699, 20.161], [10.585, 6.827, 22.32], [8.381, 7.299, 16.577], [1.838, 4.06, 24.087], [1.835, 1.25, 24.137], [8.836, 1.253, 24.136], [3.379, 9.348, 11.156], [8.832, 6.505, 24.134], [7.093, 4.106, 22.128], [5.337, 1.251, 24.129], [6.833, 5.926, 19.112], [5.336, 2.692, 22.604], [7.093, 9.355, 22.122], [1.877, 1.571, 18.648], [1.835, 7.942, 22.602], [1.834, 6.504, 24.134], [8.836, 7.944, 22.603], [1.975, 6.94, 18.85], [1.859, 2.884, 20.465], [3.078, 7.242, 16.125], [1.695, 1.825, 16.552], [3.794, 5.966, 19.01], [10.586, 10.604, 23.708], [3.673, 9.716, 20.023], [9.041, 5.005, 17.448], [8.076, 9.982, 16.165], [3.587, 6.828, 22.32], [7.088, 10.607, 23.707], [10.588, 9.356, 22.121], [8.878, 8.162, 20.45], [5.349, 1.832, 18.64], [1.609, 5.431, 20.099], [1.835, 2.695, 22.611], [8.838, 2.696, 22.609], [3.585, 10.603, 23.706], [8.841, 4.062, 24.086], [9.213, 8.553, 14.109], [5.814, 5.668, 16.499], [3.585, 5.356, 23.712], [7.089, 1.578, 22.317], [2.477, 9.856, 15.955], [5.337, 6.504, 24.137], [8.839, 9.31, 24.078], [7.752, 5.357, 15.85], [3.585, 9.355, 22.12], [7.609, 6.495, 14.172], [1.853, 8.176, 20.456], [9.568, 10.346, 12.869], [3.296, 8.537, 18.207], [9.496, 4.649, 14.824], [7.037, 0.593, 18.428], [10.573, 3.732, 16.345], [1.243, 5.784, 17.344], [10.027, 8.964, 16.223], [9.798, 6.432, 13.321], [7.16, 3.04, 18.526], [3.469, 3.093, 18.437], [0.672, 7.096, 15.15], [5.37, 2.022, 16.639], [5.398, 7.179, 18.1], [8.889, 2.875, 20.444], [7.152, 1.477, 15.415], [6.881, 3.648, 15.173], [7.019, 8.539, 14.872], [4.919, 2.31, 13.973], [5.321, 3.326, 20.356], [4.659, 4.002, 15.411], [2.292, 4.758, 15.34], [7.556, 3.771, 11.225]]}, "notes_on_the_results": {"known_limit": "Where our DFT code holds a lanthanide's 4f shell in the core, it uses pslibrary's PAW files with an added f projector. That projector was set by agreement with VASP, so a repeat in VASP isn't wholly independent. "}, "run_times": ["melt and quench of 2 cells with the learned potential PET-MAD, 64 runs (167 atoms): 2,269 to 6,037 s each on 4 vCPUs (AMD EPYC, Intel Xeon).", "r²SCAN relaxation in our DFT code, 127 runs (167 atoms): 453 to 4,989 s each on 16 vCPUs (AMD EPYC, Intel Xeon).", "HSE06 single point in our DFT code, 4 runs (167 atoms): 740 to 1,771 s each on 16 vCPUs (Intel Xeon).", "r²SCAN relaxation in our DFT code, with no result as it passed its time limit: 21,604 s on 16 vCPUs (Intel Xeon)."]}